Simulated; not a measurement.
{"formula": "ScCu2In", "space_group": "P6_3/mmc", "property": "Bader charges", "method": {"name": "r²SCAN, with Bader's analysis of the density", "program": "our DFT code", "known_error": "In our tests on over 100 crystals, our DFT code's and VASP's mean charges of an element differed by 0.01 e in the median, and by about 0.3 e at most, in perchlorates, where our DFT code's match a calculation with all the electrons."}, "notes": ["A Bader charge is not an oxidation state: in a salt it's usually smaller, and in an alloy it also counts how the atoms share the space.", "Our own script averages the atoms' charges, and gives any maximum of the density on a bond between two like atoms of a non-metal or metalloid to those atoms.", "Electrons between the atoms, as in an electride, count as an atom's unless the density has a maximum there."], "caution": "The crystal's structure or ground state is in some doubt; see the notes after the results.", "values": {"mean_charges_e": {"Sc": 1.57, "Cu": -0.72, "In": -0.12}, "mean_basin_volumes_Å3": {"Sc": 11.5, "Cu": 17.0, "In": 21.5}}, "structure": {"cell": {"a": 4.396, "c": 8.016}, "sites": [["Sc", "2c", "1/3", "2/3", 0.25], ["Cu", "4f", "1/3", "2/3", 0.5943], ["In", "2a", 0, 0, 0]], "relaxed_in": "r²SCAN", "starting_structure": "a calculated one from the Open Quantum Materials Database"}, "ground_state": {"method": "r²SCAN", "program": "our DFT code", "energy_above_hull_meV_per_atom": 40, "magnetic_order": "none"}, "notes_on_the_results": {"notes": ["The remaining notes are on the crystal's structure and ground state.", "Another structure of this formula, a measured one (COD 1524629) in space group Fm-3m, lies 32 meV per atom below the crystal."]}, "run_times": {"this_property": ["Our DFT code, r²SCAN single point with Bader charges (8 atoms, 726 k-points): 22 s on 4 vCPUs (AMD EPYC)."]}}